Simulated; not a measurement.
{"formula": "K3Fe2H9", "space_group": "P6_3/mmc", "property": "magnetic ground state among collinear orders", "method": {"name": "r²SCAN", "program": "dft", "known_error": "On insulators without a U in our tests, it told rightly whether a magnet has a net moment or is an antiferromagnet in 124 of 135, missed measured ordered moments by 0.4 μB on average, and gave an order to 9 of 22 that really have none. Its competing phases and elements may have used any of our builds. Put on one zero, their energies agreed within 0.13 meV per atom in nine of ten, but about one magnetic run in fifty ended in another state."}, "notes": ["The moments are spins alone, and a site's is that within a sphere whose radius is about 0.4 of its atom's shortest bond.", "r²SCAN puts the magnetic metals Cr, Fe and Co too low in energy beside many of their compounds, so this crystal's energy above the hull may be too high."], "caution": "Some of these results are doubtful; see the notes after them.", "structure": {"cell": {"a": 5.653, "c": 13.577}, "sites": [["K", "2b", 0, 0, 0.25], ["K", "4f", "1/3", "2/3", 0.0816], ["Fe", "4f", "1/3", "2/3", 0.6717], ["H", "6h", 0.5312, 0.0624, 0.25], ["H", "12k", 0.2064, 0.4128, 0.6032]], "relaxed_in": "r²SCAN", "starting_structure": "a guess, made by putting other elements into another crystal's structure, and relaxing or resizing it with learned potentials"}, "values": {"magnetic_order": "antiferromagnetic", "kind_of_order_is_decided_in_this_method": false, "net_moment_μB_per_formula_unit": 0.0, "site_moments_μB": {"Fe": [0.89, -0.89]}, "list_of_orders_from_another_structure_or_filling": [{"order": "the ground state's order (spins opposed in none of the Fe–Fe pairs at 2.13 Å, 2/3 at 5.65 Å and 2/3 at 5.68 Å)", "energy_meV_per_magnetic_atom": -101}, {"order": "spins opposed in none of the Fe–Fe pairs at 2.13 Å, 2/3 at 5.65 Å and 1/3 at 5.68 Å", "energy_meV_per_magnetic_atom": -101}, {"order": "parallel spins", "energy_meV_per_magnetic_atom": 0}, {"order": "spins opposed in none of the Fe–Fe pairs at 2.13 Å, none at 5.65 Å and all at 5.68 Å", "energy_meV_per_magnetic_atom": 0.7}, {"order": "spins opposed in all of the Fe–Fe pairs at 2.13 Å, 2/3 at 5.65 Å and 1/3 at 5.68 Å", "energy_meV_per_magnetic_atom": 127}]}, "ground_state": {"method": "r²SCAN", "program": "dft", "energy_above_hull_meV_per_atom": 1}, "notes_on_the_results": {"notes": ["By their coarse meshes of k-points, the list's energies can be several meV off.", "The magnetic order is undecided, since the lowest states are too close to rank with confidence. One of them has a net moment of 2.0 μB per formula unit, and the values are for another. Spins are parallel out to 2.13 Å, and opposed in 2/3 of the Fe–Fe pairs at 5.65 Å and in 2/3 at 5.69 Å. The spins form alternating (110) layers, 2.8 Å apart.", "This is the lowest state found from 15 collinear starts. The list's distances and energies, per Fe, are from rougher runs with fewer k-points, on the structure to which parallel spins first relaxed. With the two compared states relaxed and with the full k-points, this state lies 0.4 meV per Fe below parallel spins. The list leaves out further states, from +127 up. In the list, the states at 0 and +0.7 are metals.", "Parallel spins gain 104 meV per Fe by a distortion that changes the crystal's symmetry, to which an opposed order led, and the comparison allows for that.", "In its magnetic order, a distortion shifts atoms by up to 0.06 Å, which is averaged out in the structure that is given.", "The list is from before parallel spins gained 104 meV per Fe, so its differences hold much of that gain, and aren't couplings of the spins.", "Without a U, the gap in r²SCAN of a compound with moments on an open d shell can be several times too narrow."]}}